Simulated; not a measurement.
{"formula": "K3Na3CoBr8", "space_group": "R-3m", "property": "magnetic ground state among collinear orders", "method": {"name": "r²SCAN+U+rVV10 (U = 2.3 eV on Co)", "program": "dft", "known_error": "On oxides and halides with a U in our tests, it told rightly whether a magnet has a net moment or is an antiferromagnet in 158 of 184, missed measured ordered moments by 0.3 μB on average, and gave an order to 10 of 11 that really have none. Its competing phases and elements may have used any of our builds. Put on one zero, their energies agreed within 0.13 meV per atom in nine of ten, but about one magnetic run in fifty ended in another state."}, "notes": ["The moments are spins alone, and a site's is that within a sphere whose radius is about 0.4 of its atom's shortest bond.", "In our tests on five chlorides and bromides, the gap in r²SCAN with a U was up to 1.5 eV too narrow."], "caution": "Some of these results are doubtful; see the notes after them.", "values": {"magnetic_order": "antiferromagnetic", "kind_of_order_is_decided_in_this_method": false, "net_moment_μB_per_formula_unit": 0.0, "site_moments_μB": {"Co": [2.71, -2.71]}, "list_of_orders": [{"order": "the ground state's order (spins opposed in 2/3 of the Co–Co pairs at 8.48 Å and 2/3 at 8.88 Å)", "energy_meV_per_magnetic_atom": -0.5}, {"order": "spins opposed in 2/3 of the Co–Co pairs at 8.48 Å and 1/3 at 8.88 Å", "energy_meV_per_magnetic_atom": -0.4}, {"order": "spins opposed in none of the Co–Co pairs at 8.48 Å and all at 8.88 Å", "energy_meV_per_magnetic_atom": -0.2}, {"order": "parallel spins", "energy_meV_per_magnetic_atom": 0}]}, "structure": {"cell": {"a": 8.48, "c": 22.218}, "sites": [["K", "9d", 0.5, 0, 0.5], ["Na", "9e", 0.5, 0, 0], ["Co", "3a", 0, 0, 0], ["Br", "6c", 0, 0, 0.2595], ["Br", "18h", 0.1503, 0.8497, 0.0668]], "relaxed_in": "r²SCAN+U+rVV10 (U = 2.3 eV on Co)", "starting_structure": "a calculated one from the Alexandria database"}, "ground_state": {"method": "r²SCAN+U+rVV10", "program": "dft", "energy_above_hull_meV_per_atom": 34}, "notes_on_the_results": {"notes": ["By their coarse meshes of k-points, the list's energies can be several meV off.", "The magnetic order is undecided, since the lowest states are too close to rank with confidence. One of them has a net moment of 3.0 μB per formula unit, and the values are for another. Spins are opposed in 2/3 of the Co–Co pairs at 8.48 Å and in 2/3 at 8.88 Å. The spins form alternating (012) layers, 6.1 Å apart. With its spins parallel, the net moment is 3.00 μB per formula unit, which counts the spin outside the spheres too. The spins lie 8.5 Å or more apart and hardly couple, so they would be paramagnetic at all but the lowest temperatures.", "This is the lowest state found from five collinear starts. The list's distances and energies, per Co, are from rougher runs with fewer k-points, on the structure relaxed from parallel spins. With the full k-points, and relaxed only where that promised a gain, this state lies 0.5 meV per Co below parallel spins. Relaxing this order promised next to no gain, so its structure is the one to which the parallel start relaxed. The list leaves out the state without moments, which lies at +2603.", "The electrons with a U may settle in several states, and this is the lowest that a search found in this cell. A run that starts from free atoms' orbitals, with high parallel spins, ends instead in a metal. That lies 65 meV per atom above the lowest state that a search of the orbitals finds, with both on a starting guess that a learned potential had relaxed and DFT hadn't."]}}